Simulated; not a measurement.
{"material": "Pt(001) on GeO₂(110) (rutile structure)", "family": "metal films on oxides and halides", "design": {"metal": "Pt(001)", "substrate": "r-GeO2(110)"}, "interface": "Pt(001) on GeO₂(110) (rutile structure)", "metal_structure": "fcc", "model": "A clean film on a clean face, at 0 K. It is strained to a common cell with at least six of its atoms to a layer, and never to a smaller one or a multiple of that, even where the two lattices match, so it usually meets the face at many different sites. The work of adhesion is the work to part them, or twice the metal's surface energy if that is less. The contact angle follows from it by the Young–Dupré equation.", "method": "r²SCAN+rVV10 with PAW at 450 eV, in the DFT code. The learned potential PET-MAD searched for the face's reconstruction and the film's placing, and DFT relaxed the lowest that it found, with the ceramic's lower half held and the film's outer layers rigid. There is no dipole correction. The ceramic's surface energy is the mean for slabs of six and of seven layers, which give 1.44 and 1.45 J/m², by r²SCAN+rVV10, with its own PAW datasets and a smooth cutoff centred on 540 eV. Those two had every atom free, 0.05 eV of smearing and a dipole correction. Each material's crystal, the ceramic's surface energy, the metal's and an insulator's band edges were calculated once beforehand, and aren't among this design's timed runs. The crystals and edges are from the DFT code, and a surface energy whose method isn't given above is from the DFT code.", "check_against_measurements": {"summary": "The work of adhesion was compared with published wetting, mostly read at second hand (Harding 1970, Ogino 1973, Li 1992, Gladkikh 2015, and others). Nearly all is of liquid drops, whose works were divided by 0.78, the median ratio of the liquids' measured tensions to the calculated surface energies. On 46 pairs, changes were 0.73 J/m² off, against 0.84 for predicting none, but changes of substrate alone were no better than predicting none, and Fe, Co and Ni on silica came out about 1 J/m² too low. So the least change is supported only for a change of metal. A single contact angle, fitted to all pairs, does better, at 0.60. Pairs that reacted in the laboratory were left out, though some are allowed here, such as Ti on MgO. The angle was not scored, and the height and the barrier are unchecked. Three pairs that were found later, on Y₂O₃ and BaTiO₃, were missed by 0.4 to 0.6 J/m², and leave those figures nearly as they are. Only 16 of the listed crystals were compared, so the rest are unchecked, as are films of Sb, Bi and compounds.", "properties": {"work of adhesion": {"bar": "missed, with an error in a change of 0.73 J/m² where at most 0.45 was allowed, and 73% of signs right where 80% were needed", "least_change_taken_as_resolved": "0.8 J/m²"}}, "failed": {"a work of adhesion's change between two substrates": "an error in a change of 0.68 J/m², against a bar of 0.45 and 0.60 for predicting no change"}}, "caution": "Some of these results are doubtful; see the notes after them.", "work_of_adhesion_J_per_m2": 1.36, "work_to_part_J_per_m2": 1.36, "work_to_part_before_sides_relax_J_per_m2": 2.51, "work_to_part_by_PET_MAD_J_per_m2": 0.6, "given_back_as_sides_relax_J_per_m2": {"film": 0.22, "ceramic": 0.93}, "contact_angle_degrees": 117, "metal_surface_energy_J_per_m2": 2.5, "ceramic_surface_energy_mean_of_both_faces_J_per_m2": 1.44, "first_layer_above_highest_ceramic_atom_angstrom": 1.72, "first_layer_to_nearest_ceramic_atom": {"Pt–O": {"least_angstrom": 2.17, "mean_angstrom": 2.6, "film_atoms": 9, "film_atoms_near_the_least": 4, "near_means_within_angstrom": 0.35}, "Pt–Ge": {"least_angstrom": 2.49, "mean_angstrom": 3.15, "film_atoms": 9, "film_atoms_near_the_least": 2, "near_means_within_angstrom": 0.35}}, "in_the_top_angstrom_of_a_cell_of_the_bare_face": "1 O", "area_angstrom2": 71.4, "film_principal_strains": [0.0561, -0.0257], "angle_as_laid_between_film_shortest_in_plane_bond_and_face_shortest_repeat_degrees": 47.3, "k_mesh": [3, 3, 1], "electron_barrier_with_HSE06_edges_eV": 1.02, "ceramic_HSE06_gap_on_its_mesh_eV": 3.82, "barrier_range_over_the_middle_atoms_eV": 1.99, "barrier_definition": "The bulk's HSE06 conduction edge, lined up on the electrostatic potential at the slab's middle atoms, less the slab's r²SCAN+rVV10 Fermi level. The range is the span of those atoms' line-ups. That span is between single sites of a thin, relaxed slab, and isn't the mean's error. In 173 test designs the innermost atoms alone moved the mean by at most about 0.25 eV.", "bulk_HSE06_and_r2SCAN_edges_seconds_on_16_CPUs": 10, "structure_relaxed_by_PET_MAD": {"cell_angstrom": [[-6.219, 5.737, 0.0], [-6.219, -5.737, 0.0], [0.0, 0.0, 27.323]], "elements": ["O", "O", "O", "O", "Ge", "Ge", "Ge", "Ge", "O", "O", "O", "O", "O", "O", "O", "O", "Ge", "Ge", "Ge", "Ge", "O", "O", "O", "O", "O", "O", "O", "O", "Ge", "Ge", "Ge", "Ge", "O", "O", "O", "O", "O", "O", "O", "O", "Ge", "Ge", "Ge", "Ge", "O", "O", "O", "O", "O", "O", "O", "O", "Ge", "Ge", "Ge", "Ge", "O", "O", "O", "O", "O", "O", "O", "O", "Ge", "Ge", "Ge", "Ge", "O", "O", "O", "O", "Pt", "Pt", "Pt", "Pt", "Pt", "Pt", "Pt", "Pt", "Pt", "Pt", "Pt", "Pt", "Pt", "Pt", "Pt", "Pt", "Pt", "Pt", "Pt", "Pt", "Pt", "Pt", "Pt", "Pt", "Pt", "Pt", "Pt", "Pt", "Pt", "Pt", "Pt", "Pt", "Pt", "Pt", "Pt", "Pt"], "positions_angstrom": [[-3.109, 2.868, 5.5], [-3.109, -0.001, 5.5], [-9.328, -0.001, 5.5], [-9.328, 2.868, 5.5], [-9.328, -1.435, 6.576], [-3.109, 1.434, 6.576], [-9.328, 1.434, 6.576], [-3.109, -1.435, 6.576], [-5.066, 4.302, 6.584], [-5.066, 1.434, 6.584], [-5.066, -4.303, 6.584], [-5.066, -1.435, 6.584], [-7.372, -1.435, 6.583], [-7.372, -4.303, 6.583], [-7.372, 1.434, 6.583], [-7.372, 4.302, 6.583], [-6.219, -2.869, 6.834], [-6.219, 5.737, 6.834], [-6.219, -0.0, 6.834], [-6.219, 2.868, 6.834], [-3.11, 2.868, 7.942], [-3.11, -0.0, 7.942], [-9.329, -0.0, 7.942], [-9.329, 2.868, 7.942], [-6.219, -2.869, 8.642], [-6.219, 5.737, 8.642], [-6.219, -0.0, 8.642], [-6.219, 2.868, 8.642], [-6.219, -1.434, 9.844], [-6.219, -4.303, 9.844], [-6.219, 1.434, 9.844], [-6.219, 4.303, 9.844], [-8.12, -1.434, 9.844], [-1.901, 1.434, 9.844], [-8.12, 1.434, 9.844], [-1.901, -1.434, 9.844], [-10.537, -1.434, 9.844], [-4.318, 1.434, 9.844], [-10.537, 1.434, 9.844], [-4.318, -1.434, 9.844], [-3.11, 2.869, 9.844], [-3.11, -0.0, 9.844], [-9.329, 0.0, 9.844], [-3.11, -2.869, 9.844], [-6.218, -2.888, 11.082], [-6.218, 5.713, 11.028], [-6.219, 0.018, 11.081], [-6.219, 2.892, 11.028], [-3.113, 2.876, 11.766], [-3.107, -0.008, 11.765], [-9.332, -0.008, 11.766], [-9.325, 2.876, 11.767], [-9.318, -1.435, 13.003], [-3.109, 1.433, 12.973], [-9.329, 1.434, 12.975], [-3.12, -1.435, 13.003], [-5.044, 4.303, 13.048], [-5.022, 1.488, 12.99], [-5.021, -4.359, 12.995], [-5.007, -1.435, 13.032], [-7.431, -1.434, 13.035], [-7.416, -4.36, 12.994], [-7.415, 1.49, 12.998], [-7.392, 4.303, 13.049], [-6.219, -2.88, 13.221], [-6.219, 5.738, 12.827], [-6.217, 0.009, 13.226], [-6.218, 2.866, 12.828], [-3.14, 2.847, 14.205], [-3.079, 0.018, 14.201], [-9.358, 0.018, 14.202], [-9.299, 2.851, 14.205], [-12.441, 2.47, 15.715], [-10.488, 4.285, 16.101], [-14.337, 0.474, 15.98], [-10.548, 0.471, 15.98], [-8.11, 2.373, 15.981], [-12.442, -1.444, 15.972], [-14.389, 4.292, 16.101], [-12.435, 6.118, 15.716], [-16.773, 2.378, 15.974], [-14.513, 2.36, 17.921], [-12.436, 4.289, 17.944], [-10.361, 6.218, 17.918], [-12.436, 0.524, 17.848], [-10.36, 2.359, 17.923], [-8.305, 4.29, 17.93], [-10.349, -1.449, 17.93], [-8.292, 0.481, 17.921], [-6.215, 2.322, 17.849], [-12.432, 2.376, 19.86], [-10.36, 4.288, 19.86], [-14.506, 0.463, 19.86], [-10.36, 0.463, 19.86], [-8.286, 2.376, 19.86], [-12.432, -1.449, 19.86], [-14.506, 4.288, 19.86], [-12.432, 6.2, 19.86], [-16.579, 2.376, 19.86], [-14.506, 2.376, 21.823], [-12.433, 4.288, 21.823], [-10.36, 6.2, 21.823], [-12.433, 0.463, 21.823], [-10.36, 2.376, 21.823], [-8.286, 4.288, 21.823], [-10.36, -1.449, 21.823], [-8.286, 0.463, 21.823], [-6.214, 2.376, 21.823]]}, "structure_relaxed_by_DFT": {"cell_angstrom": [[-6.219, 5.737, 0.0], [-6.219, -5.737, 0.0], [0.0, 0.0, 27.323]], "elements": ["O", "O", "O", "O", "Ge", "Ge", "Ge", "Ge", "O", "O", "O", "O", "O", "O", "O", "O", "Ge", "Ge", "Ge", "Ge", "O", "O", "O", "O", "O", "O", "O", "O", "Ge", "Ge", "Ge", "Ge", "O", "O", "O", "O", "O", "O", "O", "O", "Ge", "Ge", "Ge", "Ge", "O", "O", "O", "O", "O", "O", "O", "O", "Ge", "Ge", "Ge", "Ge", "O", "O", "O", "O", "O", "O", "O", "O", "Ge", "Ge", "Ge", "Ge", "O", "O", "O", "O", "Pt", "Pt", "Pt", "Pt", "Pt", "Pt", "Pt", "Pt", "Pt", "Pt", "Pt", "Pt", "Pt", "Pt", "Pt", "Pt", "Pt", "Pt", "Pt", "Pt", "Pt", "Pt", "Pt", "Pt", "Pt", "Pt", "Pt", "Pt", "Pt", "Pt", "Pt", "Pt", "Pt", "Pt", "Pt", "Pt"], "positions_angstrom": [[-3.109, 2.868, 5.5], [-3.109, -0.001, 5.5], [-9.328, -0.001, 5.5], [-9.328, 2.868, 5.5], [-9.328, -1.435, 6.576], [-3.109, 1.434, 6.576], [-9.328, 1.434, 6.576], [-3.109, -1.435, 6.576], [-5.066, 4.302, 6.584], [-5.066, 1.434, 6.584], [-5.066, -4.303, 6.584], [-5.066, -1.435, 6.584], [-7.372, -1.435, 6.583], [-7.372, -4.303, 6.583], [-7.372, 1.434, 6.583], [-7.372, 4.302, 6.583], [-6.219, -2.869, 6.834], [-6.219, 5.737, 6.834], [-6.219, -0.0, 6.834], [-6.219, 2.868, 6.834], [-3.11, 2.868, 7.942], [-3.11, -0.0, 7.942], [-9.329, -0.0, 7.942], [-9.329, 2.868, 7.942], [-6.219, -2.869, 8.642], [-6.219, 5.737, 8.642], [-6.219, -0.0, 8.642], [-6.219, 2.868, 8.642], [-6.219, -1.434, 9.844], [-6.219, -4.303, 9.844], [-6.219, 1.434, 9.844], [-6.219, 4.303, 9.844], [-8.12, -1.434, 9.844], [-1.901, 1.434, 9.844], [-8.12, 1.434, 9.844], [-1.901, -1.434, 9.844], [-10.537, -1.434, 9.844], [-4.318, 1.434, 9.844], [-10.537, 1.434, 9.844], [-4.318, -1.434, 9.844], [-3.11, 2.869, 9.844], [-3.11, 0.0, 9.844], [-9.329, 0.0, 9.844], [-3.11, -2.869, 9.844], [-6.219, -2.884, 11.07], [-6.219, 5.717, 11.023], [-6.219, 0.016, 11.072], [-6.219, 2.888, 11.024], [-3.11, 2.874, 11.748], [-3.11, -0.006, 11.747], [-9.328, -0.006, 11.747], [-9.328, 2.874, 11.748], [-9.323, -1.435, 12.975], [-3.109, 1.434, 12.955], [-9.329, 1.434, 12.955], [-3.115, -1.435, 12.975], [-5.04, 4.303, 13.006], [-5.017, 1.487, 12.976], [-5.017, -4.356, 12.973], [-5.003, -1.436, 13.023], [-7.434, -1.436, 13.023], [-7.42, -4.356, 12.973], [-7.421, 1.487, 12.976], [-7.398, 4.303, 13.006], [-6.219, -2.879, 13.216], [-6.219, 5.738, 12.826], [-6.219, 0.009, 13.214], [-6.219, 2.867, 12.828], [-3.134, 2.857, 14.173], [-3.083, 0.011, 14.172], [-9.354, 0.011, 14.172], [-9.303, 2.857, 14.173], [-12.438, 2.465, 15.671], [-10.475, 4.29, 16.042], [-14.33, 0.467, 15.929], [-10.545, 0.467, 15.928], [-8.112, 2.378, 15.931], [-12.437, -1.449, 15.93], [-14.399, 4.29, 16.042], [-12.437, 6.119, 15.672], [-16.762, 2.378, 15.931], [-14.499, 2.359, 17.844], [-12.436, 4.291, 17.879], [-10.375, 6.221, 17.843], [-12.437, 0.506, 17.812], [-10.374, 2.358, 17.844], [-8.311, 4.291, 17.858], [-10.343, -1.446, 17.858], [-8.279, 0.484, 17.843], [-6.218, 2.338, 17.815], [-12.436, 2.378, 19.747], [-10.363, 4.29, 19.747], [-14.509, 0.465, 19.747], [-10.363, 0.465, 19.747], [-8.29, 2.378, 19.747], [-12.436, -1.447, 19.747], [-14.509, 4.29, 19.747], [-12.436, 6.202, 19.747], [-16.582, 2.378, 19.747], [-14.509, 2.378, 21.71], [-12.436, 4.29, 21.71], [-10.363, 6.202, 21.71], [-12.436, 0.465, 21.71], [-10.363, 2.378, 21.71], [-8.29, 4.29, 21.71], [-10.363, -1.447, 21.71], [-8.29, 0.465, 21.71], [-6.217, 2.378, 21.71]]}, "notes_on_the_results": {"warnings": ["The film lies on a thinner slab than the surface energy is for, and wasn't tried on a thicker one."]}, "run_times": ["search of a film's placings with PET-MAD (108 atoms): 75 s on 16 vCPUs (AMD EPYC).", "r²SCAN+rVV10 relaxation of a slab, 5 runs (36 to 108 atoms): 72 to 432 s each on 16 vCPUs (AMD EPYC, Intel Xeon).", "r²SCAN+rVV10 levels of a slab (108 atoms): 52 s on 16 vCPUs (AMD EPYC)."]}